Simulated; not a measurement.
{"formula": "Ho2Si2O7", "space_group": "Pnma", "property": "Bader charges", "method": {"name": "r²SCAN, with Bader's analysis of the density", "program": "our DFT code", "known_error": "In our tests on ten compounds of lanthanides with 4f in the core, our DFT code's charge on the lanthanide was 0.03 to 0.08 e higher than VASP's, and no other element's differed by more."}, "notes": ["Sites are numbered by element in the order of the structure's list, and are given only where an element's atoms differ by 0.05 e or more.", "A Bader charge is not an oxidation state: in a salt it's usually smaller, and in an alloy it also counts how the atoms share the space.", "Our own script averages the atoms' charges, and gives any maximum of the density on a bond between two like atoms of a non-metal or metalloid to those atoms.", "The remaining notes are on the crystal's structure and ground state.", "Ho is calculated as trivalent, with its 4f electrons held in the core, so their moment and levels are left out. Its PAW file is pslibrary's, regenerated with an added f projector that was set by agreement with VASP.", "The gap in r²SCAN is usually too narrow, but the 4f levels that are left out, above all Pr's and Tb's, can really lie inside a wide gap, and make the real one narrower still."], "structure": {"cell": {"a": 13.592, "b": 8.091, "c": 5.014}, "sites": [["Ho", "8d", 0.1252, 0.0105, 0.1612], ["Si", "4c", 0.182, 0.25, 0.6216], ["Si", "4c", 0.4587, 0.25, 0.1248], ["O", "4c", 0.0799, 0.25, 0.4372], ["O", "4c", 0.1554, 0.25, 0.9339], ["O", "4c", 0.399, 0.25, 0.8464], ["O", "8d", 0.0481, 0.5799, 0.7918], ["O", "8d", 0.2335, 0.0846, 0.5092]], "relaxed_in": "r²SCAN", "starting_structure": "a calculated one from the Open Quantum Materials Database"}, "values": {"mean_charges_e": {"Ho": 2.29, "Si": 3.31, "O": -1.6}, "charges_of_unlike_sites_e": {"O1": -1.68, "O2": -1.59, "O3": -1.6, "O4": -1.59, "O5": -1.58}, "mean_basin_volumes_Å3": {"Ho": 13.0, "Si": 2.8, "O": 15.2}}, "ground_state": {"method": "r²SCAN", "program": "our DFT code", "energy_above_hull_meV_per_atom": 8, "magnetic_order_without_4f_moments": "none"}, "notes_on_the_results": {"notes": ["The remaining notes are on the crystal's structure and ground state.", "The crystal lies 8 meV per atom above another structure of this formula, one built by analogy with a form of Er₂Si₂O₇, in space group C2/m."]}, "run_times": {"this_property": ["Our DFT code, r²SCAN single point with Bader charges (44 atoms, 72 k-points): 33 s on 16 vCPUs (AMD EPYC)."]}}